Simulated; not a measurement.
{"formula": "LaCoNi", "space_group": "Imma", "property": "relaxed structure and formation energy", "method": {"name": "r²SCAN", "program": "dft", "known_error": "On magnetic metals in our tests, it missed measured formation enthalpies by 0.08 eV per atom and volumes by 2% on average. Its competing phases and elements may have used any of our builds. Put on one zero, their energies agreed within 0.13 meV per atom in nine of ten, but about one magnetic run in fifty ended in another state."}, "notes": ["A learned potential took the relaxation's first steps, and DFT finished it. No distortion of lower symmetry was looked for, except any that an order of spins or orbitals brings, so the crystal may be unstable against one.", "The hull is built from a list of measured and predicted phases of these elements, in the same method. Most of those were relaxed by a learned potential and then loosely by DFT, which in a few left the potential's cell as it was.", "In our tests the cohesive energies of 22 transition metals missed by 0.4 eV per atom on average, and a compound carries its elements' errors in proportion.", "The states at the Fermi level are averaged over about 0.1 eV.", "The formation energy is relative to double hcp La, ferromagnetic fcc Co (lower in r²SCAN than its usual form) and ferromagnetic fcc Ni.", "r²SCAN puts the magnetic metals Cr, Fe and Co too low in energy beside many of their compounds, so one that has been made can seem unstable, most of all where that element is among its competing phases. In our tests, the formation energies of CoSb, Co₂P, Zr₂Co, HfCo₂, FeGe, FeSi and Cr₃Si lay about 0.1 to 0.2 eV per atom above measured ones, but those of Pt's alloys with Cr or Fe (CrPt₃, FePt, FePt₃ and Fe₃Pt) lay about as far below.", "r²SCAN can give a metal moments that are too large, or that the real one lacks, and can choose the wrong order."], "caution": "Some of these results are doubtful; see the notes after them.", "structure": {"cell": {"a": 4.865, "b": 5.36, "c": 7.592}, "sites": [["La", "4e", 0, 0.25, 0.6166], ["Co", "4c", 0.25, 0.25, 0.25], ["Ni", "4a", 0, 0, 0]], "relaxed_in": "r²SCAN", "before_relaxation": {"source": "a guess, made by putting other elements into a known structure and scaling its cell", "space_group": "Imma", "cell": {"a": 5.149, "b": 5.179, "c": 7.361}, "sites": [["La", "4e", 0, 0.25, 0.624], ["Co", "4c", 0.25, 0.25, 0.25], ["Ni", "4a", 0, 0, 0]]}}, "values": {"formation_energy_eV_per_atom": -0.088, "energy_above_hull_meV_per_atom": 88, "cohesive_energy_eV_per_atom": 4.52, "band_gap_eV": 0.0, "states_at_fermi_level_per_eV_per_atom": 0.48, "unenhanced_sommerfeld_coefficient_mJ_per_K2_per_mol_of_atoms": 1.14, "density_g_per_cm3": 8.61, "volume_Å3_per_atom": 16.5, "magnetic_order": "antiferromagnetic", "kind_of_order_is_decided_in_this_method": true, "net_moment_μB_per_formula_unit": 0.0, "dimensions_of_bonding": 3, "is_polar": false, "nearest_neighbours_Å": {"Co–Co": 2.43, "Co–Ni": 2.62, "La–Ni": 2.91}, "neighbours": {"La": "6 Ni (4 at 2.91 and 2 at 3.20 Å), 6 Co (2 at 3.04 and 4 at 3.11 Å) and 4 La (2 at 3.17 and 2 at 3.21 Å)", "Co": "2 Co at 2.43 Å, 4 Ni at 2.62 Å and 6 La (2 at 3.04 and 4 at 3.11 Å) [icosahedron]", "Ni": "4 Co at 2.62 Å, 2 Ni at 2.68 Å and 6 La (4 at 2.91 and 2 at 3.20 Å) [icosahedron]"}, "lowest_mixture_of_other_formulas": [{"formula": "LaNi", "space_group": "Cmcm", "share_of_atoms": 0.667, "formation_energy_eV_per_atom": -0.264, "structure_is_from": "the Materials Project"}, {"formula": "Co", "share_of_atoms": 0.333}], "energy_above_that_mixture_meV_per_atom": 88}, "notes_on_the_results": {"notes": ["Another structure of this formula, one from Alexandria in space group Imma too but with its atoms arranged differently, lies 11 meV per atom below the crystal. That structure has a formation energy of −0.099 eV per atom and 19.5 Å³ per atom, and is listed with 6 atoms in its primitive cell. On its own mesh of k-points, that structure's gap is zero in r²SCAN.", "In its magnetic order, a distortion strains the crystal by up to 0.7%, which is averaged out in the structure that is given."]}, "run_times": {"relaxation_and_ground_state": ["The learned potential PET-OMat, first guess at the structure, which DFT may not use (6 atoms): 8 s on 4 vCPUs (AMD EPYC).", "r²SCAN single point, 3 runs (6 atoms): from 7 s (5×5×5 k-mesh, spin-polarised) to 12 s (8×8×8 k-mesh, spin-polarised, light settings) on 4 vCPUs (Intel Xeon), summing to 26 s.", "r²SCAN single point, 9 runs (spin-polarised): from 15 s (12 atoms, 256 k-points, light settings) to 1.9 min (24 atoms, 128 k-points, light settings) on 16 vCPUs (Intel Xeon), summing to 6.2 min.", "r²SCAN relaxation, 2 runs (spin-polarised, 6 steps): 24 s (12 atoms, 192 k-points) and 35 s (6 atoms, 432 k-points) on 16 vCPUs (Intel Xeon).", "r²SCAN relaxation (6 atoms, 384 k-points, 7 steps): 39 s on 4 vCPUs (Intel Xeon).", "r²SCAN single point (6 atoms, 8×8×8 k-mesh, spin-polarised, light settings): 81 s on 4 vCPUs (Intel Xeon).", "r²SCAN single point, 2 runs (12 atoms, 256 k-points, spin-polarised, light settings): 11 to 25 s each on 16 vCPUs.", "r²SCAN relaxation, 2 runs (12 atoms, 192 k-points, spin-polarised, 11 steps): 2.8 to 5.6 min each on 16 vCPUs.", "r²SCAN single point with band energies (12 atoms, 500 k-points, bands at 314 k-points, spin-polarised): 96 s on 16 vCPUs (Intel Xeon).", "Together these used 4.9 vCPU-hours."]}}